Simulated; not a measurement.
{"formula": "Ba(O2)2", "space_group": "P2_1/c", "property": "surface energy and band edges", "of": {"face": "(0 0 1)", "terminations": ["O, with O at 0.71 Å and O at 0.82 Å beneath it as cut", "O, with Ba at 0.38 Å, O at 0.77 Å, O at 1.07 Å and Ba at 1.46 Å beneath it as cut"]}, "method": {"name": "r²SCAN on a slab", "program": "dft"}, "notes": ["The cut breaks 18.5 Ba–O (2.76 to 2.90 Å) bonds per nm², for the two new faces together.", "The slab's two sides differ, so its energy and stress are their means, and any pair of numbers is in the order of the terminations.", "The slab is bare and stoichiometric. A learned potential (PET-OMat) chose its cut and starting positions, from which r²SCAN relaxed it, with its middle held.", "The remaining notes are on the crystal's structure and ground state.", "Where the moments lie on non-metals, the gap in r²SCAN can be far narrower than a hybrid functional's.", "r²SCAN can choose the wrong magnetic order, or give one to a crystal that really has none."], "caution": "The crystal's structure or ground state is in some doubt; see the notes after the results.", "structure": {"cell": {"a": 4.229, "b": 10.236, "c": 8.099, "beta": 104.63}, "sites": [["Ba", "4e", 0.1848, 0.1618, 0.3193], ["O", "4e", 0.1315, 0.0728, 0.7303], ["O", "4e", 0.2267, 0.7081, 0.5076], ["O", "4e", 0.2945, 0.0129, 0.6326], ["O", "4e", 0.4209, 0.7122, 0.4024]], "relaxed_in": "r²SCAN", "starting_structure": "a calculated one from the Alexandria database", "slab": {"atoms": 40, "thickness_A": 15.7, "surface_cell": {"a": 4.23, "b": 10.24, "gamma": 90.0}}}, "values": {"mean_surface_energy_J_per_m2": null, "ionisation_energy_eV": null, "electron_affinity_eV": null}, "ground_state": {"method": "r²SCAN", "program": "dft", "energy_above_hull_meV_per_atom": 57, "magnetic_order": "ferromagnetic", "kind_of_order_is_decided_in_this_method": false}, "notes_on_the_results": {"notes": ["The slab, or the cell that it's set against, may not have kept the crystal's state of spins and orbitals, since the slab has under a quarter of that cell's gap. More than 3.5 Å below the face, neighbouring atoms move 0.8 Å against each other as the slab relaxes, so it may no longer be a piece of this crystal. So its figures are unreliable, and none is given as a value.", "The remaining notes are on the crystal's structure and ground state.", "Started from a learned potential's guess instead, DFT relaxes the crystal into another form, with space group P2_1/c and 16.13 Å³ per atom, which is 14 meV per atom lower, and which the energy above the hull doesn't count."], "on_the_method": {"known_error": "None applies, since it gives no value."}}, "run_times": {"this_property": ["The learned potential PET-OMat, first guess at the structure, which DFT may not use (20 atoms): 12 s on 4 vCPUs (AMD EPYC).", "The learned potential PET-OMat, screening and relaxations of candidate slabs, 4 runs: from 2.3 min (at most 96 atoms, 1 face) to 10 min (at most 96 atoms, 12 faces) on 16 vCPUs, summing to 22 min.", "r²SCAN relaxation in a fixed cell, 10 runs (spin-polarised, cell with vacuum): from 2.2 min (40 atoms, 18 k-points, 15 steps) to 8.3 min (40 atoms, 36 k-points, 19 steps) on 16 vCPUs (AMD EPYC), summing to 40 min.", "r²SCAN single point, 15 runs (spin-polarised): from 12 s (20 atoms, 105 k-points) to 6.5 min (60 atoms, 78 k-points, cell with vacuum) on 16 vCPUs, summing to 31 min.", "r²SCAN single point with band energies, 4 runs (spin-polarised): from 10 s (20 atoms, 56 k-points, bands at 1 k-point) to 7.8 min (60 atoms, 78 k-points, bands at 21 k-points, cell with vacuum) on 16 vCPUs (AMD EPYC), summing to 14 min.", "r²SCAN single point with band energies (20 atoms, 20 k-points, bands at 1 k-point, spin-polarised): 14 s on 4 vCPUs (AMD EPYC).", "HSE06 single point with band energies (20 atoms, 20 k-points, bands at 3 k-points, spin-polarised): 36 s on 16 vCPUs (AMD EPYC).", "HSE06 single point (40 atoms, 8 k-points, spin-polarised, cell with vacuum): 2.9 min on 16 vCPUs (AMD EPYC).", "Together these used 29 vCPU-hours.", "These runs were for 5 cuts of its faces together."]}}